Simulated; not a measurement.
{"formula": "BaMgVF7", "space_group": "P2_1/c", "property": "Bader charges", "method": {"name": "r²SCAN+U (U = 1 eV on V), with Bader's analysis of the density", "program": "our DFT code", "known_error": "In our tests on over 100 crystals, our DFT code's and VASP's mean charges of an element differed by 0.01 e in the median, and by about 0.3 e at most, in perchlorates, where our DFT code's match a calculation with all the electrons."}, "notes": ["Sites are numbered by element in the order of the structure's list, and are given only where an element's atoms differ by 0.05 e or more.", "A Bader charge is not an oxidation state: in a salt it's usually smaller, and in an alloy it also counts how the atoms share the space.", "Our own script averages the atoms' charges, and gives any maximum of the density on a bond between two like atoms of a non-metal or metalloid to those atoms.", "The remaining notes are on the crystal's structure and ground state.", "In our tests on five chlorides and bromides, the gap in r²SCAN with a U was up to 1.5 eV too narrow. We have tested no fluoride, whose gap may be several eV too narrow.", "r²SCAN+U can choose the wrong magnetic order, or give one to a crystal that really has none."], "caution": "The crystal's structure or ground state is in some doubt; see the notes after the results.", "values": {"mean_charges_e": {"Ba": 1.77, "Mg": 1.79, "V": 2.12, "F": -0.81}, "charges_of_unlike_sites_e": {"F1": -0.83, "F2": -0.86, "F3": -0.8, "F4": -0.81, "F5": -0.82, "F6": -0.76, "F7": -0.81}, "mean_basin_volumes_Å3": {"Ba": 23.4, "Mg": 4.5, "V": 7.8, "F": 13.6}}, "structure": {"cell": {"a": 5.581, "b": 9.825, "c": 9.559, "beta": 93.16}, "sites": [["Ba", "4e", 0.2331, 0.1801, 0.0006], ["Mg", "4e", 0.1926, 0.6044, 0.8108], ["V", "4e", 0.3058, 0.613, 0.1876], ["F", "4e", 0.0214, 0.7175, 0.2524], ["F", "4e", 0.1121, 0.5405, 0.6269], ["F", "4e", 0.1303, 0.047, 0.6303], ["F", "4e", 0.241, 0.6907, 0.0015], ["F", "4e", 0.3804, 0.0512, 0.3746], ["F", "4e", 0.3864, 0.5454, 0.3678], ["F", "4e", 0.4704, 0.719, 0.7453]], "relaxed_in": "r²SCAN+U (U = 1 eV on V)", "starting_structure": "a calculated one from the Materials Project"}, "ground_state": {"method": "r²SCAN+U", "program": "our DFT code", "energy_above_hull_meV_per_atom": 8, "magnetic_order": "ferromagnetic", "kind_of_order_is_decided_in_this_method": false}, "notes_on_the_results": {"notes": ["The remaining notes are on the crystal's structure and ground state.", "The magnetic order is undecided, since the lowest states are too close to rank with confidence."]}, "run_times": {"this_property": ["Our DFT code, r²SCAN+U single point with Bader charges (40 atoms, 84 k-points, spin-polarised): 1.7 min on 16 vCPUs (AMD EPYC)."]}}